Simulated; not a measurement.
{"formula": "Ag2WO4", "space_group": "Pnnm", "property": "relaxed structure and ground state", "method": {"name": "PBEsol", "program": "VASP 6.6.1", "in_general": "The crystal is relaxed with density functional theory in VASP, a plane-wave PAW code, using PBEsol, a GGA functional, with spin. DFT starts from a learned potential's guess (PET-MAD or PET-OMat) where that lies near the starting structure, and from the starting structure too where the guess goes far. A few collinear magnetic orders are tried wherever a moment survives, and the relaxation keeps the starting symmetry unless such an order lowers it. All this is at 0 K, for perfectly ordered crystals, without zero-point energy, spin–orbit coupling, a Hubbard U or long-range dispersion forces. VASP gives the energies, forces and stresses, and our own optimiser moves the atoms and the cell, with the stress corrected for the finite cutoff."}, "values": {"volume_Å3_per_atom": 13.28, "density_g_per_cm3": 8.28, "formation_energy_eV_per_atom": -1.244, "band_gap_eV": 1.58, "least_direct_gap_eV": 1.64, "magnetic_order": "none"}, "structure": {"cell": {"a": 5.684, "b": 11.007, "c": 11.884}, "sites": [["Ag", "2a", 0, 0, 0], ["Ag", "2c", 0, 0.5, 0], ["Ag", "4e", 0, 0, 0.3732], ["Ag", "8h", 0.0347, 0.2384, 0.1832], ["W", "4f", 0, 0.5, 0.35], ["W", "4g", 0.4383, 0.7531, 0], ["O", "4g", 0.1553, 0.6729, 0], ["O", "4g", 0.3587, 0.093, 0], ["O", "8h", 0.1031, 0.8107, 0.382], ["O", "8h", 0.1914, 0.5807, 0.2569], ["O", "8h", 0.2178, 0.374, 0.3869]], "relaxed_in": "PBEsol", "starting_structure": "a calculated one from the Materials Project", "before_relaxation": {"space_group": "Pnn2", "cell": {"a": 5.95, "b": 11.164, "c": 12.305}, "sites": [["Ag", "2a", 0, 0, 0], ["Ag", "2a", 0, 0, 0.3267], ["Ag", "2a", 0, 0, 0.6621], ["Ag", "2b", 0, 0.5, 0.3111], ["Ag", "4c", 0.0132, 0.2458, 0.1433], ["Ag", "4c", 0.0204, 0.2378, 0.4981], ["W", "2b", 0, 0.5, 0.6748], ["W", "2b", 0, 0.5, 0.964], ["W", "4c", 0.0359, 0.2494, 0.8216], ["O", "4c", 0.1276, 0.8109, 0.9366], ["O", "4c", 0.1354, 0.8114, 0.7086], ["O", "4c", 0.1497, 0.5872, 0.8205], ["O", "4c", 0.1858, 0.5795, 0.5821], ["O", "4c", 0.1921, 0.5751, 0.0567], ["O", "4c", 0.1985, 0.3666, 0.709], ["O", "4c", 0.2005, 0.3657, 0.9319], ["O", "4c", 0.2111, 0.6539, 0.3179]]}}, "notes_on_the_results": {"notes": ["Relaxed Ag₂WO₄: space group Pnnm, 56 atoms in the primitive cell, 13.28 Å³ per atom, 8.28 g/cm³", "The crystal began in space group Pnn2 with 56 atoms in the primitive cell, and ended within 0.03 Å of this higher symmetry.", "Neighbours: Ag1 has 6 O (2 at 2.28 and 4 at 2.51 Å). Ag2 has 2 O at 2.10 Å (180° apart). Ag3 has 4 O (2 at 2.17 and 2 at 2.50 Å, the nearest two 174° apart) and 1 Ag at 3.01 Å [AgO₄, with angles of 83, 100, 104 and 174°]. Ag4 has 6 O at 2.34 to 2.62 Å [1 more O at 3.03 Å]. W1 has 6 O (2 at 1.79, 2 at 1.91 and 2 at 2.21 Å) [WO₆ octahedron, uneven bonds, angles 72 to 104°]. W2 has 6 O (3 at 1.83, 1 at 2.05 and 2 at 2.09 Å) [WO₆ octahedron, uneven bonds, angles 73 to 105°]. O1 has 1 W at 1.83 Å and 3 Ag (1 at 2.10 and 2 at 2.62 Å). O2 has 3 W (1 at 2.05 and 2 at 2.21 Å) and 1 Ag at 2.28 Å. O3 has 1 W at 1.83 Å and 3 Ag (1 at 2.17, 1 at 2.34 and 1 at 2.55 Å). O4 has 1 W at 1.79 Å and 3 Ag (1 at 2.44, 1 at 2.50 and 1 at 2.53 Å). O5 has 2 W at 1.91 and 2.09 Å (110° apart) and 2 Ag at 2.34 and 2.51 Å. The shortest Ag–W distance is 3.19 Å and W–W 3.27 Å.", "DFT ends in this structure from the starting structure. From a learned potential's guess it ends instead in another form, with space group Pnnm and 13.15 Å³ per atom, which is 16 meV per atom lower.", "Written out, that form is {\"group\": \"Pnnm\", \"cell\": {\"a\": 6.186, \"b\": 9.968, \"c\": 11.942}, \"sites\": [[\"Ag\", \"2a\", 0, 0, 0], [\"Ag\", \"2c\", 0, 0.5, 0], [\"Ag\", \"4e\", 0, 0, 0.2668], [\"Ag\", \"8h\", -0.0174, 0.2473, 0.1365], [\"W\", \"4f\", 0, 0.5, 0.3552], [\"W\", \"4g\", 0.5203, 0.7209, 0], [\"O\", \"4g\", 0.3057, 0.6002, 0], [\"O\", \"4g\", 0.3387, 0.0828, 0], [\"O\", \"8h\", 0.1927, 0.8267, 0.3844], [\"O\", \"8h\", 0.1882, 0.5754, 0.2602], [\"O\", \"8h\", 0.1598, 0.3406, 0.3883]]}", "Neighbours in that form: Ag1 has 6 O (2 at 2.25 and 4 at 2.96 Å, the nearest two 180° apart) and 6 Ag (4 at 2.96 and 2 at 3.19 Å) [4 more O at 3.53 Å]. Ag2 has 6 O (2 at 2.14 and 4 at 2.92 Å, the nearest two 180° apart) and 4 Ag at 3.00 Å [4 more O at 3.40 Å]. Ag3 has 4 O (2 at 2.10 and 2 at 2.53 Å, the nearest two 162° apart) and 3 Ag (2 at 2.92 and 1 at 3.19 Å) [AgO₄, with angles of 84, 106, 112 and 162°]. Ag4 has 5 O (2 at 2.17 to 2.20, 1 at 2.53 and 2 at 2.85 to 2.93 Å, the nearest two 166° apart) and 3 Ag (1 at 2.92, 1 at 2.96 and 1 at 3.00 Å) [2 more O at 3.19 to 3.24 Å]. W1 has 6 O (2 at 1.79, 2 at 1.91 and 2 at 2.16 Å) [WO₆ octahedron, uneven bonds, angles 74 to 101°]. W2 has 6 O (3 at 1.79 to 1.81 and 3 at 2.11 to 2.14 Å) [WO₆ octahedron, uneven bonds, angles 72 to 105°]. O1 has 1 W at 1.79 Å and 3 Ag (1 at 2.14 and 2 at 2.85 Å). O2 has 3 W (1 at 2.14 and 2 at 2.16 Å) and 1 Ag at 2.25 Å. O3 and O4 have 1 W at 1.79 to 1.81 Å and 3 Ag (1 at 2.10 to 2.17, 1 at 2.53 and 1 at 2.92 to 2.93 Å). O5 has 2 W at 1.91 and 2.11 Å and 2 Ag at 2.20 and 2.96 Å. The shortest W–W distance is 3.28 Å and Ag–W 3.42 Å.", "What follows is of the first structure, and not of that form.", "Formation energy: −1.244 eV per atom, from fcc Ag (space group Fm-3m), bcc W (space group Im-3m) and O₂ molecules.", "Magnetism: no moments survive from a start with parallel spins.", "Band gap (PBEsol): 1.58 eV, indirect, from a point near k = (0.29, 0.06, 0.06) to a point near k = (0, 0.44, 0). The least direct gap is 1.64 eV, at a point near k = (0, 0.33, 0). Here k is in the reciprocal axes of the conventional cell."]}, "run_times": {"this_calculation": ["The learned potential PET-MAD, first guess at the structure, which DFT may not use (56 atoms): 23 s on 4 vCPUs (Intel Xeon).", "VASP, PBEsol single point, 5 runs (56 atoms, light settings): from 3.6 min (8 k-points) to 16 min (12 k-points, spin-polarised) on 32 vCPUs, summing to 58 min.", "The learned potential PET-OMat, finite-difference Hessian to precondition DFT's relaxation, 5 runs (56 atoms): 17 to 28 s each on 4 vCPUs, summing to 1.8 min.", "VASP, PBEsol relaxation, 5 runs (56 atoms): from 20 min (8 k-points, 3 steps) to 73 min (36 k-points, 5 steps) on 32 vCPUs, summing to 3.7 h.", "VASP, PBEsol single point with band energies (56 atoms, 12 k-points, bands at 81 k-points): 47 min on 32 vCPUs (Intel Xeon).", "Together these used 173 vCPU-hours."]}}